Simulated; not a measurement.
{"formula": "Bi4Se3S3", "space_group": "Pmc2_1", "property": "relaxed structure and formation energy", "method": {"name": "r²SCAN+rVV10", "program": "dft", "known_error": "On layered crystals in our tests, it missed measured formation enthalpies by 0.08 eV per atom and volumes by 1.9% on average. Its competing phases and elements may have used one too. Put on one zero, their energies agreed within 0.13 meV per atom in nine of ten, but about one magnetic run in fifty ended in another state."}, "notes": ["A learned potential took the relaxation's first steps, and DFT finished it. No distortion of lower symmetry was looked for, except any that an order of spins or orbitals brings, so the crystal may be unstable against one.", "The values with spin–orbit coupling rest on a further run, with no atom moved. All the others leave it out. In our tests on four compounds of Pb, formation energies lay 0.12 eV per atom below measured enthalpies on average without the coupling, and 0.03 below with it.", "The hull is built from a list of measured and predicted phases of these elements, in the same method. Most of those were relaxed by a learned potential and then loosely by DFT, which in a few left the potential's cell as it was.", "Without spin–orbit coupling, which lowers free atoms of Tl, Pb, Bi and Po, the cohesive energy is too high.", "A label such as Bi1 counts that element's sites, in the structure's order.", "The formation energy is relative to rhombohedral Bi, trigonal Se and orthorhombic S₈.", "Our list of phases has no other structure of this formula, so none was compared.", "The relaxed crystal is itself among the listed phases, one from the Materials Project.", "Without spin–orbit coupling, the gap in r²SCAN+rVV10 of a compound of Pb, Bi or Po can be far wider than the real one, as it is in PbTe and Bi₂Te₃.", "With spin–orbit coupling a gap in r²SCAN+rVV10 is usually too narrow, so it needn't be nearer the real one than the gap without."], "structure": {"cell": {"a": 4.062, "b": 11.312, "c": 11.572}, "sites": [["Bi", "2a", 0, 0.0877, 0], ["Bi", "2a", 0, 0.2911, 0.3265], ["Bi", "2b", 0.5, 0.2114, 0.6505], ["Bi", "2b", 0.5, 0.4215, 0.9702], ["Se", "2a", 0, 0.0469, 0.7099], ["Se", "2a", 0, 0.3846, 0.5433], ["Se", "2b", 0.5, 0.1177, 0.4337], ["S", "2a", 0, 0.3075, 0.8651], ["S", "2b", 0.5, 0.1991, 0.1063], ["S", "2b", 0.5, 0.4456, 0.2738]], "relaxed_in": "r²SCAN+rVV10", "before_relaxation": {"source": "a calculated one from the Materials Project", "space_group": "Pmc2_1", "cell": {"a": 4.109, "b": 11.424, "c": 11.857}, "sites": [["Bi", "2a", 0, 0.0854, 0], ["Bi", "2a", 0, 0.2907, 0.3248], ["Bi", "2b", 0.5, 0.215, 0.6425], ["Bi", "2b", 0.5, 0.4203, 0.9632], ["Se", "2a", 0, 0.0519, 0.7041], ["Se", "2a", 0, 0.3865, 0.5372], ["Se", "2b", 0.5, 0.1181, 0.4298], ["S", "2a", 0, 0.3054, 0.8628], ["S", "2b", 0.5, 0.1985, 0.1012], ["S", "2b", 0.5, 0.4434, 0.2726]]}}, "values": {"formation_energy_eV_per_atom": -0.436, "energy_above_hull_meV_per_atom": 11, "cohesive_energy_eV_per_atom": 3.19, "band_gap_eV": 1.38, "gap_is_direct": true, "least_direct_gap_eV": 1.38, "density_g_per_cm3": 7.3, "volume_Å3_per_atom": 26.59, "magnetic_order": "none", "formation_energy_with_spin_orbit_eV_per_atom": -0.323, "band_gap_with_spin_orbit_eV": 0.87, "least_direct_gap_with_spin_orbit_eV": 0.87, "dimensions_of_bonding": 2, "is_polar": true, "nearest_neighbours_Å": {"Bi–S": 2.69, "Bi–Se": 2.72}, "neighbours": {"Bi1": "3 S (2 at 2.69 and 1 at 2.94 Å) and 4 Se (1 at 2.87, 2 at 3.18 and 1 at 3.39 Å)", "Bi2": "3 Se (1 at 2.72 and 2 at 3.08 Å) and 4 S (2 at 2.75 and 2 at 3.42 Å)", "Bi3": "5 Se (1 at 2.72, 2 at 2.84 and 2 at 3.08 Å) and 2 S at 3.39 Å", "Bi4": "4 S (2 at 2.70, 1 at 2.72 and 1 at 2.97 Å) and 2 Se at 3.11 Å [1 more S at 3.52 Å]", "Se1": "4 Bi (2 at 2.84, 1 at 2.87 and 1 at 3.39 Å)", "Se2": "5 Bi (1 at 2.72, 2 at 3.08 and 2 at 3.11 Å)", "Se3": "5 Bi (1 at 2.72, 2 at 3.08 and 2 at 3.18 Å)", "S1 and S2": "5 Bi (3 at 2.69 to 2.97 and 2 at 3.39 to 3.42 Å)", "S3": "3 Bi (1 at 2.72 and 2 at 2.75 Å)"}, "lowest_mixture_of_other_formulas": [{"formula": "Bi2Se2S", "space_group": "R-3m", "share_of_atoms": 0.75, "formation_energy_eV_per_atom": -0.445, "structure_is_by_analogy": true}, {"formula": "Bi2S3", "space_group": "Pnma", "share_of_atoms": 0.25, "formation_energy_eV_per_atom": -0.454, "structure_is_from": "the Materials Project"}], "energy_above_that_mixture_meV_per_atom": 11}, "notes_on_the_results": {"notes": ["Through its 2 to 5 Se and 2 to 4 S, each Bi shares faces with 0 to 2 Bi, edges with 6 to 10 Bi, and corners with 4 to 6 Bi.", "The strongest bonds, judged by their lengths, form layers, and the shortest contact between those is Bi–S at 3.39 Å.", "No moments survive from a start with parallel spins.", "The band gap is direct, at a point near k = (0, 0.22, 0). Here k is in the reciprocal axes of the conventional cell."]}, "run_times": {"relaxation_and_ground_state": ["r²SCAN+rVV10 single point, 2 runs (20 atoms): 19 s (12 k-points) and 40 s (20 k-points, spin-polarised) on 4 vCPUs (AMD EPYC).", "r²SCAN+rVV10 relaxation, 2 runs (20 atoms): 17 s (20 k-points, 10 steps) and 21 s (84 k-points, 2 steps) on 16 vCPUs (AMD EPYC).", "r²SCAN+rVV10 single point with band energies, 2 runs (20 atoms, 20 k-points): 15 s (bands at 18 k-points) and 28 s (bands at 59 k-points) on 16 vCPUs (AMD EPYC).", "r²SCAN+rVV10 single point with band energies (20 atoms, 20 k-points, bands at 7 k-points): 30 s on 4 vCPUs (AMD EPYC).", "r²SCAN+rVV10+SOC single point with band energies, 2 runs (20 atoms, 12 k-points): 36 s (bands at 16 k-points) and 49 s (with a search for the band edges over many further k-points) on 16 vCPUs (AMD EPYC).", "Together these used 50 vCPU-minutes."]}}